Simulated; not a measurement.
{"formula": "LaOBr", "space_group": "P4/nmm", "property": "the gap's shift by zero-point motion and by warming, and its slope", "method": {"name": "the gap with temperature, starting from the crystal as relaxed in r²SCAN", "program": "VASP 6.6.1; our DFT code; the learned potential PET-MAD; the learned potential PET-OMat", "settings": {"functional": "r2SCAN"}, "run_in": "r²SCAN", "in_general": "Second-order perturbation theory (Allen, Heine and Cardona, non-adiabatic) shifts the ground state's band edges by PBEsol's or r²SCAN's harmonic phonons, corrected for long polar waves. Thermal expansion comes from a learned potential, which relaxes the crystal itself, and its effect from the ground state's method. Anharmonicity, spin–orbit coupling and excitons are omitted. PBE's zero-point shifts mostly lie within 25% of measured ones (Miglio and others, 2020), and slopes are usually too gentle. A run that names no functional takes r²SCAN where the tool allows that for the crystal, and otherwise PBEsol. In our tests on 15 crystals, r²SCAN's zero-point shifts were 40% over measured ones at the median. PBEsol's shifts are ABINIT's or Quantum ESPRESSO 7.5's, with our own pseudopotentials. r²SCAN's are VASP's, from displaced supercells. Our scripts join the sums and work out α, the expansion, supercells' force constants and, outside ABINIT, the longest waves."}, "structure": {"origin_choice": 2, "cell": {"a": 4.142, "c": 7.647}, "sites": [["La", "2c", 0.25, 0.25, 0.1572], ["O", "2a", 0.75, 0.25, 0], ["Br", "2c", 0.25, 0.25, 0.6427]], "relaxed_in": "r²SCAN", "starting_structure": "a measured one from the Crystallography Open Database"}, "values": {"zero-point_shift_of_the_gap_with_r²SCAN's_phonons_in_meV": null, "shift_of_the_gap_at_300_K_from_the_static_crystal's_with_r²SCAN's_phonons_in_meV": null, "change_of_the_gap_with_temperature_near_300_K_with_r²SCAN's_phonons_in_meV/K": null, "change_of_the_gap_with_temperature_near_300_K_at_a_fixed_lattice_with_r²SCAN's_phonons_in_meV/K": null, "zero-point_shift_of_the_gap_at_a_fixed_lattice_with_r²SCAN's_phonons_in_meV": null, "shift_of_the_gap_at_300_K_at_a_fixed_lattice_with_r²SCAN's_phonons_in_meV": null, "band_gap_at_300_K_with_r²SCAN's_phonons_in_eV": null, "Fröhlich_coupling_α_of_the_more_strongly_coupled_carrier_with_r²SCAN's_phonons": null}, "notes_on_the_results": {"notes": ["The gap with temperature, by the non-adiabatic theory of Allen, Heine and Cardona in VASP, with r²SCAN's electrons and harmonic phonons in the ground state's own cell: no result. Its electrons didn't reach self-consistency in r²SCAN."]}, "run_times": {"this_calculation": ["Our DFT code, r²SCAN single point, 5 runs (6 atoms): from 3 s (64 k-points) to 12 s (294 k-points) on 4 vCPUs, summing to 51 s.", "Our DFT code, r²SCAN DFPT permittivity and Born charges with their ground state (6 atoms, 64 k-points, further k-points of its own for the field's response): 14 s on 4 vCPUs (Intel Xeon).", "The learned potential PET-MAD, relaxation, and quasi-harmonic phonons in supercells (6-atom unit cell): 66 s on 4 vCPUs (Intel Xeon).", "Our DFT code, r²SCAN single point with band energies, 4 runs (6 atoms, 64 k-points): from 8 s to 9 s (both of those: bands at 24 k-points) on 4 vCPUs (Intel Xeon), summing to 35 s.", "The learned potential PET-OMat, relaxation (6 atoms): 8 s on 4 vCPUs (Intel Xeon)."]}}